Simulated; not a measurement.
{"formula": "Nb2VCo3", "space_group": "P6_3/mmc", "property": "optical response and colour of a metal", "method": {"name": "r²SCAN", "program": "dft", "known_error": "In our tests on 21 metals, its reflectance near 633 nm missed the measured one by 4 percentage points in the median, but by 19 to 28 in copper, TiN and AuAl₂, and in an earlier test by 38 in VN."}, "notes": ["The spectrum is that of independent particles, without local fields or spin–orbit coupling. The free electrons' damping isn't calculated, but taken as 0.1 eV. The transitions between bands are smeared by 0.1 eV, and their lifetimes, which would smooth peaks and dips, are left out.", "A reflectance is a flat surface's at normal incidence, and the colour is that of its mirror reflection in daylight. They and ε are means over polarisations. The film is free-standing and has that mean ε, and the sunlight is AM1.5G. The sphere is far smaller than the wavelength, and a value for a range is a mean over photon energy.", "These are the figures of the magnetic order that is given, and can change much with that order. The plasma energy and colour can be far off if the moments are false. Its magnetic order, with its orbitals, has less symmetry than the structure, and so adds to any difference between polarisations. Domains, or warmth, would average that part out.", "The lowest plasmon is taken as the first energy at which ε₁ rises through zero with an ε₂ under 2, or under 5 if that zero is sharp. The strongest peak of energy loss can lie far higher. Over 8 eV ε₁ often grazes zero, so the plasmon can be many eV wide, and another zero could have counted. Its energy hasn't been tested against measurement.", "The remaining notes are on the crystal's structure and ground state.", "r²SCAN puts the magnetic metals Cr, Fe and Co too low in energy beside many of their compounds, so one that has been made can seem unstable, most of all where that element is among its competing phases.", "r²SCAN can give a metal moments that are too large, or that the real one lacks, and can choose the wrong order."], "caution": "The crystal's structure or ground state is in some doubt; see the notes after the results.", "structure": {"cell": {"a": 4.898, "c": 7.65}, "sites": [["Nb", "4f", "1/3", "2/3", 0.0634], ["V", "2a", 0, 0, 0], ["Co", "6h", 0.8283, 0.6566, 0.25]], "relaxed_in": "r²SCAN", "starting_structure": "a calculated one from the Open Quantum Materials Database"}, "values": {"unscreened_plasma_energy_of_free_electrons_eV": 2.82, "polarisation_of_plasmon_and_onset": "along c", "lowest_plasmon_eV": 9.7, "interband_onset_eV": null, "reflectance_percent": {"450 nm": 61, "550 nm": 62, "633 nm": 62, "650 nm": 62}, "permittivity_at_633_nm": {"ε1": 1.5, "ε2": 34}, "interband_ε2": {"0.5 eV": 97, "0.75 eV": 65, "1 eV": 57, "1.25 eV": 48, "1.5 eV": 41, "2 eV": 34, "3 eV": 23, "5 eV": 11}, "colour_CIELAB": {"L*": 83, "a*": -1, "b*": 1, "C*": 1}, "sunlight_absorbed_by_an_opaque_piece_percent": 36, "daylight_through_a_10_nm_film_percent": 12, "width_of_hyperbolic_range_eV": null, "absorption_of_a_small_sphere_in_water_um2_per_um3": {"400 to 700 nm": 9.2, "700 to 1350 nm": 3.2}, "mean_interband_ε2_from_800_to_2500_nm": 58}, "ground_state": {"method": "r²SCAN", "program": "dft", "energy_above_hull_meV_per_atom": 15, "magnetic_order": "ferrimagnetic"}, "notes_on_the_results": {"notes": ["The free electrons' plasma energy is 2.82 eV (2.7 across c and 3.1 along c). The plasmon is given for light polarised along c, where the crystal conducts best. That polarisation's ε₁ first rises through zero at 0.80 eV, but with an ε₂ of 61 that is too damped to count as a plasmon. The lowest zero that is sharp, or has little loss, is the plasmon at 9.70 eV.", "For light polarised along c, the ε₂ of the transitions between bands is already over 1 at 0.3 eV, the lowest energy that is looked at, so no onset is given. A clear window, in which it stays under 1 just above the plasmon, is looked for only where the plasmon lies under 5 eV.", "At 633 nm, by axis, ε is −0.42 + 34i across c and 5.2 + 35i along c. Depending on the polarisation, it reflects 62% across c and 60% along c, a contrast of 3 points by the unrounded values.", "The absorption of a small sphere of it in water has no strong, clear peak between 0.5 and 5 eV, but rises to 43 μm² per μm³ by 5 eV. The sphere's plasmon needs ε₁ near −3.5 and a small ε₂.", "From 1.80 eV to 2.33 eV, ε₁ is negative for one polarisation and positive for another, and that is the widest of several such stretches. But to count as hyperbolic it has to be larger in size than ε₂ in both, and no such range is 0.05 eV wide. Within that stretch it comes nearest at 1.92 eV, where ε is −0.60 + 35i across c and 5.4 + 34i along c.", "The order of its spins splits polarisations that the structure makes alike, so its contrast between polarisations and any hyperbolic range may owe something to that order, and aren't given as values.", "The remaining notes are on the crystal's structure and ground state.", "In its magnetic order, a distortion strains the crystal by up to 1.6%, which is averaged out in the structure that is given."]}, "run_times": {"this_property": ["r²SCAN single point with independent-particle optics (12 atoms, 600 k-points, 300-point k-mesh for the optics, 203 bands, k·p interpolation between the k-points, spin-polarised): 2.2 min on 16 vCPUs (AMD EPYC)."]}}